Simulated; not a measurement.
{"formula": "NaAgReCl6", "space_group": "P-31c", "property": "Bader charges", "method": {"name": "r²SCAN+rVV10, with Bader's analysis of the density", "program": "our DFT code", "known_error": "In our tests on over 100 crystals, our DFT code's and VASP's mean charges of an element differed by 0.01 e in the median, and by about 0.3 e at most, in perchlorates, where our DFT code's match a calculation with all the electrons."}, "notes": ["A Bader charge is not an oxidation state: in a salt it's usually smaller, and in an alloy it also counts how the atoms share the space.", "Our own script averages the atoms' charges, and gives any maximum of the density on a bond between two like atoms of a non-metal or metalloid to those atoms.", "The values leave out spin–orbit coupling.", "The remaining notes are on the crystal's structure and ground state.", "Without a U, the gap in r²SCAN+rVV10 of a compound with moments on an open d shell can be several times too narrow.", "With spin–orbit coupling a gap in r²SCAN+rVV10 is usually too narrow, so it needn't be nearer the real one than the gap without.", "The magnetic orders were compared without spin–orbit coupling, which is strong on Re, and can change which is lowest.", "r²SCAN+rVV10 can choose the wrong magnetic order, or give one to a crystal that really has none."], "caution": "The crystal's structure or ground state is in some doubt; see the notes after the results.", "structure": {"cell": {"a": 6.547, "c": 11.329}, "sites": [["Na", "2c", "1/3", "2/3", 0.25], ["Ag", "2b", 0, 0, 0], ["Re", "2d", "2/3", "1/3", 0.25], ["Cl", "12i", 0.0398, 0.3716, 0.6284]], "relaxed_in": "r²SCAN+rVV10", "starting_structure": "a calculated one from the Alexandria database"}, "values": {"mean_charges_e": {"Na": 0.88, "Ag": 0.68, "Re": 1.82, "Cl": -0.56}, "mean_basin_volumes_Å3": {"Na": 8.6, "Ag": 19.6, "Re": 13.5, "Cl": 28.1}}, "ground_state": {"method": "r²SCAN+rVV10", "program": "our DFT code", "energy_above_hull_meV_per_atom": 22, "magnetic_order": "antiferromagnetic"}, "notes_on_the_results": {"notes": ["The remaining notes are on the crystal's structure and ground state.", "The ground state's band edges weren't searched for again with spin–orbit coupling, so its gap with that may be too wide."]}, "run_times": {"this_property": ["Our DFT code, r²SCAN+rVV10 single point with Bader charges (36 atoms, 72 k-points, spin-polarised): 2.0 min on 16 vCPUs (Intel Xeon)."]}}